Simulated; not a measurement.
{"material": "amorphous TiO₂ on monolayer WS₂", "family": "amorphous insulators on monolayer channels", "design": {"channel": "WS2", "host": "Ti", "guest": null, "share": 0.1, "nitrogen": 0}, "what": "one periodic stack of amorphous TiO₂ and monolayer WS₂, with two interfaces", "formula": "Ti38W12H8O80S24", "method": "A stack is periodic, with one perfect trigonal prismatic sheet of 12 formula units between the two faces of a film of the insulator. The film was melted and quenched alone by the learned potential PET-MAD, with every mass set to 25 u, and four hydrogens on each face, which extra anions balance (two H₂O in an oxide). Restraints kept it within 21 Å, the anions apart, and each hydrogen on an anion near its face. That potential, with D3's dispersion, laid the sheet on the film and set the stack's height. Then r²SCAN+rVV10 relaxed its atoms for up to about eight steps at Γ, and r²SCAN at one other k-point lined up the sheet and the film's middle by the potentials at their atoms. The insulator's edges are medians over 6 cells of the glass alone, which PET-MAD quenched and r²SCAN relaxed. They are from PBE0 with 1/ε∞ of exact exchange, in one snapshot of PET-MAD's zero-point and 300 K vibrations. The sheet is cut from the 2H crystal, as r²SCAN+rVV10 relaxes that. Its edges are the free sheet's in HSE06, each moved as spin–orbit coupling moves r²SCAN's. The code is our DFT code, but for the crystal, the spin–orbit shifts and the glass's ε∞, which are VASP's.", "check_against_measurements": {"summary": "This method failed its check, against 20 barriers for holes by photoemission on MoS₂ and WS₂ of one or more layers. A change of insulator was 1.31 eV off (root mean square), where 0.5 was allowed and predicting no change gives 1.28. The values were 1.0 eV off, and the worst, one each of TiO₂ and ZnO, 2.5 eV. Three changes of channel on silica were 0.95 eV off, against 0.57. Six conduction edges by internal photoemission were from 0.4 eV too low to 1.4 eV too high. These figures are from before hydrogen was tethered to the anions in the melt. The channel's gap, which the barrier for electrons subtracts, is unchecked, as are the density, the permittivity and the bonds.", "properties": {}}, "caveats": ["The barriers rest on the dipoles of the film's faces, which the potential and the assumed amount of hydrogen set, and the standard errors leave that out. The potential feels no long-range field, and nothing keeps a film unpolarised. So a stack's barriers are for the film's middle, between faces whose own can differ by 2 eV. An insulator that is grown on a sheet may meet it quite differently, and its screening of the sheet's gap isn't included.", "A stack has a gap if r²SCAN gives it over 0.3 eV at its one k-point. The others are averaged in, and the mean is unsound if they are the majority.", "By our own rule, a cell is partly crystallised if its cations' strongest Bragg peak is over half a perfect crystal's. Glassy ones have 0.15 to 0.4 of it, and some lie between.", "The hybrid's gaps of these glasses can miss those of real films by about 2 eV either way. Silica's is 9.9 eV against a measured 8.9 (Afanas'ev and Stesmans, 2000).", "The quick quench leaves defects in some films, such as molecules of water, or silicon with under four anions."], "this_stack": {"electron_barrier_ev": 0.077, "hole_barrier_ev": 2.494, "r2scan_gap_at_one_k_point_ev": 1.589}, "mean_of_all_stacks": {"electron_barrier_ev": -0.002, "hole_barrier_ev": 2.573, "percent_with_a_gap": 100.0}, "partly_crystallised": false, "strongest_bragg_peak_of_the_cations": 0.286, "closest_pair_across_without_hydrogen": {"atoms": "S–O", "angstrom": 3.03}, "hydrogens_on_no_anion": 0, "oxygens_with_two_or_more_hydrogens": 0, "quench_ps": 14.1, "structure_from_learned_potential": {"lattice_angstrom": [[10.97, 0.0, 0.0], [-5.485, 9.5, 0.0], [0.0, 0.0, 23.652]], "sites_fractional": [["W", 0.1728, 0.6775, 0.0686], ["S", 0.8386, 0.3447, 0.0021], ["S", 0.8395, 0.3451, 0.1342], ["W", 0.3387, 0.0106, 0.0696], ["S", 0.0056, 0.6773, 0.0029], ["S", 0.0053, 0.6769, 0.1338], ["W", 0.1723, 0.1783, 0.0688], ["S", 0.8393, 0.8433, 0.0019], ["S", 0.8393, 0.8447, 0.1344], ["W", 0.3385, 0.5113, 0.0685], ["S", 0.0061, 0.1776, 0.002], ["S", 0.0045, 0.1769, 0.1337], ["W", 0.5056, 0.8445, 0.0688], ["S", 0.1719, 0.5109, 0.002], ["S", 0.1713, 0.5102, 0.1343], ["W", 0.5053, 0.345, 0.0691], ["S", 0.174, 0.0127, 0.0038], ["S", 0.1711, 0.011, 0.135], ["W", 0.672, 0.6778, 0.0685], ["S", 0.3391, 0.3443, 0.0026], ["S", 0.3382, 0.3449, 0.1348], ["W", 0.8383, 0.0101, 0.0679], ["S", 0.5054, 0.678, 0.0024], ["S", 0.5053, 0.6777, 0.1347], ["W", 0.673, 0.1777, 0.0686], ["S", 0.3389, 0.8455, 0.0032], ["S", 0.3386, 0.8439, 0.1352], ["W", 0.838, 0.5105, 0.0683], ["S", 0.5049, 0.1769, 0.0037], ["S", 0.5063, 0.1787, 0.135], ["W", 0.0055, 0.8443, 0.0685], ["S", 0.6707, 0.5101, 0.0029], ["S", 0.6728, 0.5118, 0.1348], ["W", 0.0053, 0.3442, 0.0681], ["S", 0.6716, 0.0109, 0.0021], ["S", 0.6732, 0.0115, 0.1345], ["Ti", 0.5989, 0.3146, 0.6117], ["O", 0.9919, 0.0447, 0.3879], ["O", 0.7184, 0.2634, 0.8541], ["Ti", 0.9137, 0.5304, 0.7054], ["Ti", 0.3939, 0.9989, 0.6644], ["O", 0.9934, 0.7904, 0.2561], ["Ti", 0.7614, 0.9633, 0.7952], ["Ti", 0.9727, 0.0557, 0.6697], ["O", 0.7238, 0.9357, 0.3241], ["O", 0.9348, 0.8528, 0.5144], ["Ti", 0.1959, 0.7579, 0.5495], ["O", 0.6072, 0.9696, 0.8363], ["Ti", 0.2505, 0.6533, 0.6966], ["O", 0.6741, 0.7566, 0.4279], ["O", 0.2599, 0.8856, 0.484], ["O", 0.8891, 0.1712, 0.6505], ["Ti", 0.1513, 0.1388, 0.4318], ["O", 0.0815, 0.8706, 0.8955], ["O", 0.0273, 0.3547, 0.5484], ["O", 0.9725, 0.3743, 0.3579], ["O", 0.5522, 0.5455, 0.3384], ["O", 0.8482, 0.7651, 0.3586], ["O", 0.4698, 0.3664, 0.6528], ["O", 0.1098, 0.2243, 0.7176], ["O", 0.5175, 0.4775, 0.4391], ["O", 0.8297, 0.5052, 0.777], ["O", 0.6893, 0.7012, 0.6304], ["O", 0.5743, 0.793, 0.7659], ["O", 0.9319, 0.4396, 0.6406], ["O", 0.0111, 0.9562, 0.7202], ["O", 0.1996, 0.6268, 0.6066], ["O", 0.6259, 0.6168, 0.7295], ["O", 0.2417, 0.0544, 0.3972], ["O", 0.0137, 0.6392, 0.5272], ["O", 0.7626, 0.1154, 0.5416], ["Ti", 0.5914, 0.9452, 0.5575], ["Ti", 0.3752, 0.4802, 0.3718], ["O", 0.5774, 0.4758, 0.8137], ["O", 0.2736, 0.6561, 0.5081], ["O", 0.6203, 0.7919, 0.5384], ["O", 0.5211, 0.8905, 0.4779], ["O", 0.667, 0.223, 0.3799], ["O", 0.7533, 0.3702, 0.5594], ["O", 0.2499, 0.8174, 0.6767], ["O", 0.3089, 0.8192, 0.8703], ["O", 0.7806, 0.9495, 0.7121], ["O", 0.8258, 0.5629, 0.8911], ["Ti", 0.2286, 0.9189, 0.8461], ["Ti", 0.8071, 0.92, 0.3871], ["O", 0.4345, 0.9474, 0.3802], ["O", 0.7646, 0.1445, 0.7597], ["Ti", 0.9608, 0.7011, 0.3231], ["O", 0.3151, 0.7165, 0.7675], ["O", 0.6151, 0.9149, 0.6341], ["O", 0.5221, 0.0226, 0.7188], ["O", 0.1102, 0.7582, 0.3719], ["Ti", 0.5245, 0.4717, 0.514], ["Ti", 0.3704, 0.0719, 0.5313], ["O", 0.7714, 0.0665, 0.4308], ["Ti", 0.4477, 0.6999, 0.4781], ["O", 0.4916, 0.3088, 0.5407], ["Ti", 0.8949, 0.1961, 0.4853], ["Ti", 0.583, 0.059, 0.4238], ["Ti", 0.868, 0.2938, 0.6001], ["O", 0.1327, 0.827, 0.7846], ["O", 0.3948, 0.5272, 0.5304], ["O", 0.1443, 0.132, 0.6234], ["Ti", 0.8451, 0.503, 0.5038], ["O", 0.5148, 0.12, 0.4814], ["Ti", 0.0678, 0.9966, 0.5532], ["O", 0.9419, 0.0882, 0.8186], ["O", 0.0202, 0.1373, 0.4925], ["Ti", 0.1203, 0.1994, 0.7959], ["Ti", 0.0866, 0.4386, 0.2985], ["Ti", 0.4136, 0.2426, 0.8145], ["O", 0.9719, 0.7044, 0.6832], ["Ti", 0.7682, 0.7712, 0.5631], ["Ti", 0.6137, 0.1333, 0.803], ["O", 0.7157, 0.5851, 0.5327], ["O", 0.7624, 0.8113, 0.8322], ["O", 0.7819, 0.5205, 0.4326], ["O", 0.2191, 0.1144, 0.8256], ["O", 0.3668, 0.3237, 0.7487], ["O", 0.454, 0.642, 0.8525], ["O", 0.5738, 0.2753, 0.7681], ["O", 0.172, 0.9125, 0.5779], ["Ti", 0.2144, 0.4921, 0.5672], ["Ti", 0.5705, 0.4284, 0.7238], ["O", 0.505, 0.3087, 0.8858], ["Ti", 0.6022, 0.7532, 0.6836], ["O", 0.0007, 0.312, 0.2425], ["O", 0.8787, 0.3651, 0.4628], ["O", 0.6719, 0.1911, 0.6354], ["Ti", 0.6032, 0.6597, 0.8087], ["Ti", 0.7058, 0.0766, 0.6864], ["O", 0.385, 0.6295, 0.4088], ["O", 0.2448, 0.4073, 0.628], ["O", 0.0793, 0.5318, 0.7233], ["Ti", 0.2577, 0.9033, 0.4066], ["O", 0.4308, 0.1366, 0.6075], ["O", 0.0994, 0.6119, 0.2787], ["Ti", 0.723, 0.4329, 0.8386], ["O", 0.4132, 0.9206, 0.5746], ["O", 0.4178, 0.6553, 0.6747], ["O", 0.708, 0.4321, 0.6741], ["O", 0.9037, 0.9432, 0.6035], ["O", 0.2313, 0.112, 0.5056], ["Ti", 0.4297, 0.7844, 0.826], ["O", 0.8302, 0.5151, 0.3291], ["O", 0.2855, 0.0533, 0.6997], ["O", 0.4192, 0.0719, 0.828], ["Ti", 0.6843, 0.609, 0.3932], ["Ti", 0.2699, 0.2811, 0.6682], ["O", 0.2462, 0.3147, 0.4083], ["Ti", 0.8219, 0.389, 0.3857], ["Ti", 0.1153, 0.8712, 0.714], ["O", 0.2615, 0.4671, 0.3127], ["O", 0.1901, 0.3568, 0.8368], ["H", 0.6349, 0.8599, 0.3111], ["H", 0.0191, 0.7555, 0.2234], ["H", 0.1912, 0.6928, 0.2849], ["H", 0.9124, 0.2253, 0.2442], ["H", 0.9093, 0.6546, 0.8869], ["H", 0.2709, 0.4511, 0.8387], ["H", 0.0209, 0.9094, 0.8883], ["H", 0.4976, 0.2331, 0.9094]]}, "structure_after_r2scan": {"lattice_angstrom": [[10.97, 0.0, 0.0], [-5.485, 9.5, 0.0], [0.0, 0.0, 23.652]], "sites_fractional": [["W", 0.1908, 0.6703, 0.071], ["S", 0.8567, 0.337, 0.004], ["S", 0.8566, 0.3368, 0.1371], ["W", 0.3567, 0.0033, 0.0717], ["S", 0.024, 0.6699, 0.0046], ["S", 0.0228, 0.6698, 0.1367], ["W", 0.1903, 0.1706, 0.0712], ["S", 0.8567, 0.8365, 0.0043], ["S", 0.8572, 0.8376, 0.1369], ["W", 0.3568, 0.5039, 0.0713], ["S", 0.024, 0.1706, 0.0042], ["S", 0.023, 0.1698, 0.1368], ["W", 0.5239, 0.8371, 0.0713], ["S", 0.1904, 0.5038, 0.0045], ["S", 0.1893, 0.5029, 0.1375], ["W", 0.5229, 0.3372, 0.0717], ["S", 0.192, 0.0051, 0.0052], ["S", 0.1897, 0.0037, 0.1376], ["W", 0.69, 0.6701, 0.0711], ["S", 0.3568, 0.3375, 0.005], ["S", 0.3561, 0.3372, 0.1379], ["W", 0.8569, 0.0037, 0.0705], ["S", 0.5235, 0.6705, 0.0047], ["S", 0.5238, 0.6704, 0.1377], ["W", 0.6908, 0.1705, 0.0708], ["S", 0.3575, 0.8373, 0.0052], ["S", 0.3569, 0.8366, 0.1379], ["W", 0.8558, 0.5028, 0.0707], ["S", 0.523, 0.17, 0.0054], ["S", 0.5242, 0.1704, 0.1376], ["W", 0.024, 0.8372, 0.0705], ["S", 0.6881, 0.5024, 0.0051], ["S", 0.6904, 0.5039, 0.1377], ["W", 0.023, 0.3369, 0.0708], ["S", 0.6897, 0.0033, 0.0044], ["S", 0.6912, 0.0043, 0.1373], ["Ti", 0.5946, 0.3164, 0.6108], ["O", 0.9915, 0.0492, 0.3877], ["O", 0.7169, 0.2686, 0.8518], ["Ti", 0.9069, 0.533, 0.7052], ["Ti", 0.3841, 0.003, 0.6639], ["O", 0.0208, 0.8049, 0.255], ["Ti", 0.751, 0.9632, 0.7954], ["Ti", 0.9681, 0.0586, 0.6692], ["O", 0.7209, 0.9392, 0.3215], ["O", 0.9311, 0.8521, 0.5151], ["Ti", 0.1953, 0.7634, 0.5513], ["O", 0.5963, 0.9709, 0.8365], ["Ti", 0.2441, 0.6578, 0.696], ["O", 0.6886, 0.7563, 0.4237], ["O", 0.2545, 0.8845, 0.483], ["O", 0.8821, 0.1708, 0.6511], ["Ti", 0.1503, 0.141, 0.431], ["O", 0.0653, 0.8715, 0.8925], ["O", 0.0276, 0.3578, 0.5498], ["O", 0.9723, 0.3864, 0.3603], ["O", 0.5506, 0.5492, 0.3345], ["O", 0.8504, 0.7722, 0.3495], ["O", 0.4677, 0.3622, 0.6543], ["O", 0.1061, 0.2226, 0.718], ["O", 0.5223, 0.4778, 0.4341], ["O", 0.805, 0.5057, 0.7727], ["O", 0.6835, 0.7014, 0.6308], ["O", 0.5661, 0.7943, 0.7662], ["O", 0.9307, 0.4401, 0.642], ["O", 0.9986, 0.9524, 0.7193], ["O", 0.2001, 0.6281, 0.6074], ["O", 0.6219, 0.6199, 0.7309], ["O", 0.2409, 0.0552, 0.3972], ["O", 0.0129, 0.6415, 0.5302], ["O", 0.7594, 0.1172, 0.5412], ["Ti", 0.5882, 0.947, 0.5566], ["Ti", 0.3785, 0.4841, 0.3715], ["O", 0.5669, 0.4752, 0.8144], ["O", 0.2688, 0.6565, 0.5085], ["O", 0.6146, 0.7905, 0.538], ["O", 0.5226, 0.8935, 0.4769], ["O", 0.6645, 0.2288, 0.3812], ["O", 0.7521, 0.3724, 0.5603], ["O", 0.2411, 0.8213, 0.6735], ["O", 0.2976, 0.822, 0.8703], ["O", 0.7715, 0.9495, 0.7126], ["O", 0.8261, 0.5712, 0.8881], ["Ti", 0.2198, 0.9232, 0.8466], ["Ti", 0.8091, 0.9135, 0.3813], ["O", 0.4319, 0.9488, 0.3798], ["O", 0.7536, 0.1436, 0.759], ["Ti", 0.9656, 0.701, 0.3185], ["O", 0.3127, 0.7335, 0.7653], ["O", 0.61, 0.9149, 0.6334], ["O", 0.5122, 0.0231, 0.7174], ["O", 0.1025, 0.7572, 0.3717], ["Ti", 0.524, 0.4729, 0.5094], ["Ti", 0.366, 0.0743, 0.5299], ["O", 0.7705, 0.0717, 0.43], ["Ti", 0.4404, 0.7002, 0.4794], ["O", 0.4908, 0.3115, 0.5388], ["Ti", 0.8895, 0.194, 0.4835], ["Ti", 0.5806, 0.0599, 0.4231], ["Ti", 0.8671, 0.2963, 0.6002], ["O", 0.1288, 0.8325, 0.7834], ["O", 0.3922, 0.5256, 0.5277], ["O", 0.1382, 0.1334, 0.6235], ["Ti", 0.8447, 0.5072, 0.5059], ["O", 0.5113, 0.1205, 0.4806], ["Ti", 0.0604, 0.0011, 0.5518], ["O", 0.9323, 0.0886, 0.818], ["O", 0.0162, 0.1349, 0.4935], ["Ti", 0.1109, 0.2062, 0.7972], ["Ti", 0.0818, 0.435, 0.2999], ["Ti", 0.4078, 0.2493, 0.8141], ["O", 0.9653, 0.7055, 0.6811], ["Ti", 0.7632, 0.7709, 0.564], ["Ti", 0.6058, 0.1354, 0.8029], ["O", 0.7111, 0.5855, 0.5332], ["O", 0.7504, 0.8116, 0.8336], ["O", 0.7838, 0.5258, 0.4352], ["O", 0.2132, 0.1261, 0.8262], ["O", 0.3661, 0.3305, 0.7485], ["O", 0.4395, 0.6416, 0.8514], ["O", 0.5635, 0.2729, 0.7667], ["O", 0.1707, 0.9179, 0.5765], ["Ti", 0.214, 0.4924, 0.5679], ["Ti", 0.5761, 0.4336, 0.7249], ["O", 0.5109, 0.3127, 0.8852], ["Ti", 0.5973, 0.7552, 0.6845], ["O", 0.0015, 0.2912, 0.2509], ["O", 0.8742, 0.3663, 0.4646], ["O", 0.6672, 0.1933, 0.635], ["Ti", 0.5923, 0.6602, 0.8092], ["Ti", 0.6962, 0.0754, 0.6857], ["O", 0.3914, 0.6346, 0.4092], ["O", 0.2468, 0.4085, 0.6283], ["O", 0.0744, 0.539, 0.7254], ["Ti", 0.2544, 0.9025, 0.4059], ["O", 0.4249, 0.1374, 0.6058], ["O", 0.0635, 0.5917, 0.277], ["Ti", 0.7149, 0.4359, 0.8403], ["O", 0.4094, 0.9208, 0.5728], ["O", 0.412, 0.6574, 0.6766], ["O", 0.7074, 0.4388, 0.671], ["O", 0.8971, 0.9464, 0.6025], ["O", 0.228, 0.1142, 0.5045], ["Ti", 0.4193, 0.788, 0.8262], ["O", 0.8122, 0.5232, 0.3339], ["O", 0.2757, 0.058, 0.6992], ["O", 0.4091, 0.0756, 0.8276], ["Ti", 0.6931, 0.6068, 0.3849], ["Ti", 0.2686, 0.2806, 0.6696], ["O", 0.2469, 0.3183, 0.4088], ["Ti", 0.8183, 0.3939, 0.3886], ["Ti", 0.1065, 0.8723, 0.7132], ["O", 0.2597, 0.4745, 0.3149], ["O", 0.1767, 0.369, 0.8334], ["H", 0.6314, 0.8662, 0.3073], ["H", 0.9818, 0.8173, 0.2206], ["H", 0.1123, 0.6516, 0.2449], ["H", 0.918, 0.1998, 0.254], ["H", 0.9076, 0.666, 0.8868], ["H", 0.2604, 0.4596, 0.8404], ["H", 0.004, 0.9098, 0.886], ["H", 0.5034, 0.2374, 0.9091]]}, "definitions": "The barrier for holes is the channel's valence edge less the insulator's, and that for electrons is the insulator's conduction edge less the channel's. By our own rule, the glass's valence edge passes over one filled level for every 20 anions, which in oxides usually puts it 0.2 to 0.7 eV under the highest, and with nitrogen can put it further. Its conduction edge passes over up to as many empty levels that are spread over fewer than ten atoms.", "run_times": ["r²SCAN and HSE06 on the channel in our DFT code, 2 runs (3 to 12 atoms): 22 to 28 s each on 16 vCPUs (AMD EPYC, Intel Xeon).", "melt, quench and vibrations of the glass with PET-MAD, 6 runs (105 atoms): 1,273 to 3,228 s each on 4 vCPUs (AMD EPYC, Intel Xeon).", "r²SCAN relaxation of the glass in our DFT code, 6 runs (105 atoms): 143 to 1,404 s each on 16 vCPUs (AMD EPYC, Intel Xeon).", "levels of the glass in our DFT code, once with HSE06 and twice with dielectric-dependent PBE0, 6 runs (105 atoms): 282 to 732 s each on 16 vCPUs (AMD EPYC).", "melt and quench of the film with PET-MAD, 16 runs (126 atoms): 887 to 2,590 s each on 4 vCPUs (AMD EPYC, Intel Xeon).", "relaxation of the sheet on the film with PET-MAD and D3, 16 runs (162 atoms): 383 to 640 s each on 4 vCPUs (AMD EPYC).", "r²SCAN+rVV10 relaxation of the stack in our DFT code, 16 runs (162 atoms): 61 to 363 s each on 16 vCPUs (AMD EPYC, Intel Xeon)."]}